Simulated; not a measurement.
{"formula": "ScGeSe3", "space_group": "Cmc2_1", "property": "lattice thermal conductivity", "of": {"temperature_K": 300}, "method": {"name": "harmonic phonons by finite displacements in r²SCAN+rVV10", "program": "Our DFT code for the forces and phonopy 4.13 for the interpolation, with our own scripts for the force constants and sums", "known_error": "In our tests of r²SCAN, 11 of 136 crystals with a measured structure had an imaginary mode, and in 7 crystals whose lowest mode was at 20i to 73i cm⁻¹, VASP's lay within 9 cm⁻¹ of it."}, "notes": ["The electrons are smeared by 0.15 eV, which weakens any anomaly that comes from the Fermi surface.", "In a metal an imaginary mode can depend on the functional: in our test on a compound without moments, one of about 70i cm⁻¹ in r²SCAN was a real 75 in PBEsol.", "The k-points can move a metal's low modes far: in our tests a denser mesh raised one by half in one metal, and made a large imaginary one real in another.", "Wavevectors q are in the reciprocal axes of the conventional cell. After ≡ comes the shortest equivalent one."], "structure": {"cell": {"a": 3.769, "b": 18.929, "c": 6.71}, "sites": [["Sc", "4a", 0, 0.1675, 0], ["Ge", "4a", 0, 0.3552, -0.0037], ["Se", "4a", 0, 0.0808, 0.328], ["Se", "4a", 0, 0.252, 0.6777], ["Se", "4a", 0, 0.4113, 0.3296]], "relaxed_in": "r²SCAN+rVV10", "starting_structure": "a calculated one from the Alexandria database"}, "values": {"conductivity_W_per_m_K": null}, "ground_state": {"method": "r²SCAN+rVV10", "program": "our DFT code", "energy_above_hull_meV_per_atom": 99, "magnetic_order": "none"}, "notes_on_the_results": {"notes": ["No conductivity was calculated, since the Boltzmann equation needs every phonon to be real.", "There are imaginary modes at 1 of the 6 wavevectors that were calculated. The lowest calculated mode is 11i cm⁻¹ at the zone-boundary point q = (1, 0, 0) ≡ (0, 1, 0). It has 67% of its kinetic energy on Se, 20% on Ge and 13% on Sc, and moves the atoms mostly along c. So the crystal, as calculated, would probably distort at 0 K, unless zero-point motion prevents it. Heat can make such a structure stable, which harmonic phonons can't show. The interpolation between the waves goes down to 32i cm⁻¹, which may be its own error."]}, "run_times": {"this_property": ["Our DFT code, r²SCAN+rVV10 single point (10 atoms, 288 k-points): 36 s on 4 vCPUs (AMD EPYC).", "Our DFT code, r²SCAN+rVV10 single point, 91 runs: from 18 s (10 atoms, 288 k-points) to 2.2 min (20 atoms, 384 k-points) on 16 vCPUs (AMD EPYC), summing to 85 min.", "phonopy, phonon spectrum and thermal properties from given force constants (10 atoms): 2 s on 4 vCPUs (Intel Xeon).", "phonopy, phonon density of states from given force constants (10 atoms): 2 s on 4 vCPUs (Intel Xeon).", "Together these used 23 vCPU-hours."]}}